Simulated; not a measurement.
{"formula": "CaAcAgTe3", "space_group": "P2_1/m", "property": "point defect", "of": {"defect": "Ag vacancy"}, "method": {"name": "HSE06 supercell at one k-point, with the atoms held where r²SCAN+rVV10 left them after a search in PBEsol, and corrected for its size", "program": "VASP 6.6.1, with our DFT code for the band gap and the permittivities, and pydefect 0.10.1 for the correction", "known_error": "This sort of defect wasn't checked systematically, but donors' levels deeper than 0.1 eV were 0.3 eV from measured ones on average, and anion vacancies' 0.5 eV; it binds localised holes less deeply than our study in r²SCAN, by up to 2 eV in the widest gaps."}, "notes": ["Charges from +1 to −1 were calculated, in a supercell of 48 atoms whose images lie 11.8 Å apart. There, at one mean-value k-point, away from Γ, VASP relaxed seven defect structures with PBEsol, and then, with r²SCAN+rVV10, the best at each charge that the defect held. A relaxation stops, often at its first step in the second functional, once it is predicted to gain under 4 meV more in the first or 8 meV in the second, and that gain is counted. One that runs out of steps may have up to 50 meV left. The size correction (after Kumagai and Oba) uses a static permittivity of 12.0 to 15.8 by axis.", "A shallow level's depth isn't the hybrid's own, since the model takes its mass and permittivity from the study in r²SCAN.", "The remaining notes are on the crystal's structure and ground state.", "r²SCAN+rVV10 puts Cu's and Ag's filled d levels too high, so such a compound's gap is typically 0.6 to 1.1 eV too narrow, and can close.", "With spin–orbit coupling a gap in r²SCAN+rVV10 is usually too narrow, so it needn't be nearer the real one than the gap without."], "values": {"host_band_gap_eV": 1.48, "stable_charges": [0, -1], "further_charges_may_be_stable": true, "transition_levels": [{"charges": "0/-1", "above_valence_band_eV": 0.04, "below_conduction_band_eV": 1.44, "kind": "shallow acceptor"}]}, "structure": {"cell": {"a": 9.079, "b": 4.47, "c": 9.881, "beta": 103.24}, "sites": [["Ag", "2e", 0.0786, 0.25, 0.0779], ["Ca", "2e", 0.6677, 0.25, 0.6609], ["Ac", "2e", 0.1873, 0.25, 0.7414], ["Te", "2e", 0.093, 0.25, 0.3696], ["Te", "2e", 0.5739, 0.25, 0.3353], ["Te", "2e", 0.7505, 0.25, 0.9899]], "relaxed_in": "r²SCAN+rVV10", "starting_structure": "a calculated one from the Alexandria database"}, "ground_state": {"method": "r²SCAN+rVV10", "program": "our DFT code", "energy_above_hull_meV_per_atom": 21, "magnetic_order": "none"}, "notes_on_the_results": {"notes": ["VASP then ran HSE06 on two of the defect's structures and on the perfect cell, with the atoms held. Those are the states that were stable in r²SCAN or might become so, and the hybrid hasn't tested any other charge. The valence-band top is the perfect cell's highest level, moved by r²SCAN's step from its k-point to the true top, and the gap of 1.5 eV is HSE06's by our DFT code. These values leave out spin–orbit coupling, which narrows the ground state's gap by 0.21 eV.", "As the Fermi level rises through the gap, the defect's charge goes from 0 to −1. (0/−1) is shallow: no deeper state of its hole was found, and a hydrogen-like model with a calculated band mass of 0.54 free-electron masses binds it by roughly 0.037 eV. No positive state was found to be stable in the gap (but no starting structure put a second hole into the first one's distortion).", "Counting from the valence-band top, the study from r²SCAN+rVV10's energies, in the same gap, has (0/−1) at 0.09 eV. That study's energy at a charge of 0 isn't plain r²SCAN's, whose self-interaction tends to spread a carrier. The trapped hole's energy is taken from its orbital, as calculated in the same structure without that carrier.", "At a charge of −1, its 4 nearest Te (at first 2.86 to 2.91 Å away) move by under 0.05 Å on average, and its 2 nearest Ag (at first 2.90 Å away) move about 0.05 Å inwards."]}, "run_times": {"this_property": ["Our DFT code, r²SCAN single point, 2 runs (12 atoms): 26 s (30 k-points) and 66 s (100 k-points) on 4 vCPUs (Intel Xeon).", "Our DFT code, r²SCAN single point with band energies (12 atoms, 30 k-points, bands at 68 k-points): 12 s on 16 vCPUs (AMD EPYC).", "Our DFT code, r²SCAN single point with band energies, 3 runs (12 atoms): from 30 s (30 k-points, bands at 20 k-points) to 34 s (48 k-points, bands at 4 k-points) on 4 vCPUs (Intel Xeon), summing to 98 s.", "Our DFT code, HSE06 single point with band energies (12 atoms, 30 k-points, bands at 3 k-points): 2.8 min on 32 vCPUs (Intel Xeon).", "Our DFT code, r²SCAN DFPT Γ-point phonons, permittivity and Born charges with their ground state (12 atoms, 72 k-points, 192-point k-mesh for the field's response in a reduced basis): 14 min on 16 vCPUs (AMD EPYC).", "pydefect, finite-size charge corrections, 13 runs: 2 to 4 s each on 4 vCPUs (Intel Xeon), summing to 38 s.", "Its runs, timed or not, include those on the perfect crystal, and the semilocal search for the defect's structures."]}}